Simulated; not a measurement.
{"formula": "In2S3", "space_group": "Cmc2_1", "property": "lattice thermal conductivity", "of": {"temperature_K": 600}, "method": {"name": "the phonons' Boltzmann equation with three-phonon, four-phonon and isotope scattering, and wave-like tunnelling between branches, on forces from r²SCAN+rVV10", "program": "The DFT code, phono3py 4.13 and FourPhonon 1.3, with our own scripts for the force constants", "known_error": "In our test of r²SCAN+rVV10 near 300 K on 14 crystals of layers or chains, and none of molecules, it was typically a factor of 1.4 from the measured value, and mostly too high."}, "notes": ["The conductivity is a mean over directions, for the perfect lattice as it is at 0 K, whether or not that survives to this temperature.", "The force constants were fitted to the forces in 142 randomly displaced supercells, with Born charges found by perturbation theory with r²SCAN.", "The strongest bonds set the cubic forces' share, which says little of a loosely held atom.", "The carriers' medians are weighted by the heat that each mode carries, and that of the free path needn't be the product of the other two. These medians follow whichever modes still carry the heat, so more scattering can raise them.", "Branches are counted from the lowest at each wavevector.", "The phonons' mesh has 810 wavevectors, and a listed mode's share of the heat is that of all its equivalent wavevectors together. The modes nearest Γ also stand for the longer waves that the mesh misses, so their shares, and those of the lowest frequencies, depend on the mesh. The four-phonon rates are sampled at random, so the lifetime and share of a mode that is scattered mostly that way can be far off.", "Tunnelling between branches is in the conductivity, and is left out of the shares of the heat and of the medians.", "An element's sites are numbered in the order in which the structure lists them.", "Wavevectors q are in the reciprocal axes of the conventional cell. After ≡ comes the shortest equivalent one.", "The remaining notes are on the crystal's structure and ground state.", "The gap in r²SCAN+rVV10 is typically 20 to 30% too narrow, by our tests."], "caution": "Some of these results are doubtful; see the notes after them.", "values": {"conductivity_W_per_m_K": 1.5, "conductivity_by_axis_W_per_m_K": {"a": null, "b": null, "c": 2.0}, "isotopically_pure_conductivity_W_per_m_K": 1.5, "conductivity_in_100_nm_grains_W_per_m_K": 1.2, "frequency_below_which_heat_is_carried_in_100_nm_grains_cm-1": {"50%": 43, "90%": 98}, "percent_of_heat_by_the_lowest_three_branches_in_100_nm_grains": 57, "lattice_thermal_diffusivity_mm2_per_s": 0.89, "isochoric_heat_capacity_MJ_per_m3_K": 1.7, "heat_carriers": {"median_free_path_nm": 25, "median_speed_km_per_s": 1.9, "median_lifetime_ps": 9.0, "percent_of_heat_capacity_that_carries_half_the_heat": 0.81}, "frequency_below_which_heat_is_carried_cm-1": {"50%": 34, "90%": 91}, "percent_of_heat_by_frequency_cm-1": {"0 to 20": 20, "20 to 40": 36, "40 to 60": 14, "60 to 80": 16, "80 to 100": 7, "100 to 120": 2, "over 120": 5}, "percent_of_heat_by_branch": {"1": 25, "2": 22, "3": 18, "4": 4, "5": 6, "6": 11, "7 to 30": 14}, "modes_that_carry_the_most_heat": [{"branch": 3, "at": "q = (0, 1/3, 1/9)", "equivalent_wavevectors": 4, "frequency_cm-1": 30, "speed_km_per_s": 4.5, "lifetime_ps": 18, "percent_of_heat": 3.7}, {"branch": 2, "at": "q = (1/15, 1/3, 1/9)", "equivalent_wavevectors": 8, "frequency_cm-1": 24, "speed_km_per_s": 2.5, "lifetime_ps": 22, "percent_of_heat": 2.5}, {"branch": 3, "at": "q = (0, 0, 1/9)", "equivalent_wavevectors": 2, "frequency_cm-1": 30, "speed_km_per_s": 4.7, "lifetime_ps": 18, "percent_of_heat": 2.4}, {"branch": 2, "at": "q = (1/15, 0, 0)", "equivalent_wavevectors": 2, "frequency_cm-1": 13, "speed_km_per_s": 2.4, "lifetime_ps": 63, "percent_of_heat": 2.1}, {"branch": 1, "at": "q = (1/15, 1/3, 0)", "equivalent_wavevectors": 4, "frequency_cm-1": 14, "speed_km_per_s": 2.2, "lifetime_ps": 38, "percent_of_heat": 1.9}, {"branch": 1, "at": "q = (0, 1/3, 1/9)", "equivalent_wavevectors": 4, "frequency_cm-1": 17, "speed_km_per_s": 2.3, "lifetime_ps": 34, "percent_of_heat": 1.8}, {"branch": 2, "at": "q = (0, 0, 1/9)", "equivalent_wavevectors": 2, "frequency_cm-1": 14, "speed_km_per_s": 2.3, "lifetime_ps": 57, "percent_of_heat": 1.8}, {"branch": 2, "at": "q = (1/15, 0, 1/9)", "equivalent_wavevectors": 4, "frequency_cm-1": 22, "speed_km_per_s": 2.7, "lifetime_ps": 23, "percent_of_heat": 1.7}], "heat_capacity_weighted_anharmonic_linewidth_percent_of_frequency": 5.6, "cubic_forces_at_classical_thermal_displacements_percent_of_harmonic": 26, "four_phonon_percent_of_heat_carrying_phonons_scattering": 16, "tunnelling_percent_of_conductivity": 11}, "structure": {"cell": {"a": 3.947, "b": 18.92, "c": 6.377}, "sites": [["In", "4a", 0, 0.1125, 0], ["In", "4a", 0, 0.3326, 0.0503], ["S", "4a", 0, 0.1019, 0.3769], ["S", "4a", 0, 0.2262, 0.7887], ["S", "4a", 0, 0.4382, 0.3229]], "relaxed_in": "r²SCAN+rVV10", "starting_structure": "a calculated one from the Alexandria database"}, "ground_state": {"method": "r²SCAN+rVV10", "program": "dft", "energy_above_hull_meV_per_atom": 20, "magnetic_order": "none"}, "notes_on_the_results": {"notes": ["The lowest value by direction isn't settled, since much of it is tunnelling between modes, which this method overestimates across weakly bound layers or chains. So only the highest counts as a value.", "The conductivity would be 21% higher without four-phonon scattering, and 2% lower in the relaxation-time approximation.", "Our own correction for the longest sound waves, which phono3py's mesh samples poorly, gives 12% of the conductivity.", "The grains' walls are taken to scatter every phonon. The conductivity in grains includes 0.16 W/(m K) of tunnelling, which was calculated again with the walls' scattering added to the modes' widths.", "Tunnelling isn't calculated again for the mean values without four-phonon scattering and with one isotope of each element, but is held at 0.16 W/(m K).", "By the fitted force constants, the lowest optical mode at Γ is 41 cm⁻¹, moving the atoms mostly along a, with 80% of its kinetic energy on In (42% on In2 and 39% on In1) and 20% on S; and the lowest mode of the waves that double the cell, at the zone-boundary point q = (1, 0, 0) ≡ (0, 1, 0), is 12 cm⁻¹, moving the atoms mostly along c, with 71% of its kinetic energy on In (36% on In2 and 35% on In1) and 29% on S. Under 40 cm⁻¹ the fit can be off by tens of cm⁻¹, and can hide a weak instability. A mode can be low because its atoms are heavy, so these shares needn't show which atom is held most loosely.", "At 600 K its phonons are strongly damped. Heat then also shifts their frequencies, which is left out, and can change the value by a third or more.", "In its harmonic spectrum, by frozen waves, a mode at Γ or on the zone's boundary is too soft, beside the calculation's noise, to be sure of its frequency or that it's real.", "The remaining notes are on the crystal's structure and ground state.", "The crystal lies 20 meV per atom above another structure of this formula, a measured one (COD 4000813) in space group I4_1/amd."]}, "run_times": {"this_property": ["Drawing of randomly displaced supercells: 1 s on 4 vCPUs (Intel Xeon).", "r²SCAN+rVV10 single point, 146 runs: from 5 s (30 atoms, 12 k-points) to 32 s (50 atoms, 24 k-points) on 16 vCPUs, summing to 29 min.", "r²SCAN DFPT permittivity and Born charges with their ground state (10 atoms, 60 k-points, further k-points of its own for the field's response): 35 s on 16 vCPUs (AMD EPYC).", "phono3py and FourPhonon, phonon Boltzmann transport with three-phonon scattering and randomly sampled four-phonon processes, after a fit of force constants to given forces (10 atoms, 810 three-phonon q-points): 3.5 min on 16 vCPUs (Intel Xeon).", "Together these used 8.9 vCPU-hours."]}}